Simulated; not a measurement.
{"formula": "LaAgOS", "space_group": "P4/nmm", "property": "point defect", "of": {"defect": "N on S's site"}, "method": {"name": "r²SCAN supercell at one k-point, searched from several starting structures in PBEsol, corrected for its size, and set against HSE06's band edges", "program": "VASP 6.6.1, with our DFT code for the band edges and the permittivity, and pydefect 0.10.1 for the correction", "known_error": "Twenty-four acceptors' levels were 0.26 eV from measured ones on average, and mostly too deep; formation energies were 0.5 eV off for Schottky and Frenkel pairs, nearly all in halides, and a like calculation of neutral oxygen vacancies was 0.8 eV off."}, "notes": ["Charges from +3 to −1 were calculated, in a supercell of 64 atoms whose images lie 11.5 Å apart. There, at one mean-value k-point, away from Γ, VASP relaxed 18 defect structures with PBEsol, and then, with r²SCAN, the best at each charge that the defect held. A relaxation stops, often at its first step in the second functional, once it is predicted to gain under 4 meV more in the first or 8 meV in the second, and that gain is counted. One that runs out of steps may have up to 50 meV left. The size correction (after Kumagai and Oba) uses a static permittivity of 16 to 32 by axis.", "Each charge's spin was chosen at a k-point that splits degenerate levels, and in PBEsol unless another came close there, so a higher one may be the true one. Only the nearest neighbours are listed, so longer bonds may be left out.", "The remaining notes are on the crystal's structure and ground state.", "r²SCAN puts Cu's and Ag's filled d levels too high, so such a compound's gap is typically 0.6 to 1.1 eV too narrow, and can close."], "caution": "Some of these results are doubtful; see the notes after them.", "structure": {"origin_choice": 2, "cell": {"a": 4.069, "c": 9.1}, "sites": [["Ag", "2a", 0.75, 0.25, 0], ["La", "2c", 0.25, 0.25, 0.3646], ["O", "2b", 0.75, 0.25, 0.5], ["S", "2c", 0.25, 0.25, 0.8081]], "relaxed_in": "r²SCAN", "starting_structure": "a measured one from the Crystallography Open Database"}, "values": {"stable_charges": null, "transition_levels": null, "formation_energy_with_fermi_level_at_valence_band_top_eV": null, "formation_energy_with_fermi_level_in_mid_gap_eV": null}, "ground_state": {"method": "r²SCAN", "program": "our DFT code", "energy_above_hull_meV_per_atom": 0, "magnetic_order": "none"}, "notes_on_the_results": {"notes": ["The band edges are HSE06's, by our DFT code, 2.4 eV apart. Aligned by the mean electrostatic potential, HSE06's valence-band top lies 0.46 eV below r²SCAN's, and its conduction-band bottom 0.14 eV above r²SCAN's, whose gap is 1.77 eV with the supercell's settings. Unless it is said below, a deep level stays put while those edges move, so its depth changes by that edge's shift.", "The defect's levels aren't settled, since the perfect crystal itself gains by the distortion that the defect sets off.", "What follows is what came out all the same, and none of it is settled. Started from the distortion around one of the defect's states, the perfect supercell falls by 0.19 eV in PBEsol, and each state's energy may hold a gain of that kind. As the Fermi level rises through the gap, the defect's charge goes from +1 to 0, then −1. (+1/0) lies 0.52 eV above the valence-band top and 1.86 eV below the conduction-band bottom. (0/−1) lies 1.05 eV above the valence-band top and 1.33 eV below the conduction-band bottom.", "At a charge of −1, it has 3 Ag at 2.21 to 2.37 Å and 2 La at 2.76 Å, where S had 4 Ag at 2.68 Å and 4 La at 3.28 Å (of which 1 Ag is now 3.90 Å away and 2 La are now 3.60 Å away), and lies 0.5 Å off the site, and 7 Ag atoms have moved 0.7 to 0.9 Å off their sites. At a charge of 0, with one unpaired electron and 71% of the atoms' spin on one N, it has 3 Ag at 2.17 to 2.56 Å and 2 La at 2.83 Å, where S had 4 Ag at 2.68 Å and 4 La at 3.28 Å (of which 1 Ag is now 3.72 Å away and 2 La are now 3.77 Å away), and lies 0.7 Å off the site, and 4 Ag atoms have moved 0.6 to 0.8 Å off their sites. At a charge of +1, with two unpaired electrons and 52% of the atoms' spin on one N, it has 3 Ag at 2.19 to 2.45 Å and 2 La at 2.90 Å, where S had 4 Ag at 2.68 Å and 4 La at 3.28 Å (of which 1 Ag is now 3.67 Å away and 2 La are now 3.86 Å away), and lies 0.7 Å off the site.", "Formation energy, not settled: 4.38 eV with the Fermi level in mid-gap (4.00 eV at the valence-band top and 3.19 eV at the conduction-band bottom), under the conditions of growth that favour the defect most, with chemical potentials, counted from the elements at 0 K, of −1.03 eV for N and −0.51 eV for S, in equilibrium with elemental Ag, N₂ gas at 1000 K and 1 bar and solid La₂O₂S from the Materials Project.", "At a charge of 0 the defect can capture an electron from the conduction-band bottom, which frees 1.33 eV. Its luminescence isn't settled, since its levels aren't, so these numbers are only for information. The atoms then move, by 13.6 amu^½ Å in mass-weighted distance, and give 0.64 eV to phonons, so the emission peaks at 0.69 eV. Of that relaxation, 0.25 eV is the correction for the cell's size, mostly for the ions' polarisation beyond it. The motion and its forces are only those within the cell. By the forces that set off that motion, the phonons' mean energy is 21 meV, and so the Huang–Rhys factor is 30. That makes the band 0.27 eV wide at half its height in the cold, and 0.44 eV at 300 K. The two states' parabolas cross 0.19 eV up, which is the classical barrier to capture without light. Any error in HSE06's gap passes into these energies.", "At a charge of +3, 0 and −1 at least one starting structure didn't settle, or rearranged the whole cell, and is left out."]}, "run_times": {"this_property": ["Our DFT code, r²SCAN single point (8 atoms, 64 k-points): 6 s on 4 vCPUs (AMD EPYC).", "Our DFT code, HSE06 single point (8 atoms, 64 k-points): 19 s on 16 vCPUs (AMD EPYC).", "Our DFT code, r²SCAN single point with band energies (8 atoms, 128 k-points, bands at 4 k-points): 9 s on 4 vCPUs (AMD EPYC).", "Our DFT code, r²SCAN DFPT Γ-point phonons, permittivity and Born charges with their ground state (8 atoms, 100 k-points, further k-points of its own for the field's response): 22 s on 16 vCPUs (AMD EPYC).", "pydefect, finite-size charge corrections, 20 runs: 2 to 4 s each on 4 vCPUs, summing to 44 s.", "Its runs, timed or not, include those on the perfect crystal, and any on an element, but not those behind its hull of competing phases."]}}